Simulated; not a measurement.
{"formula": "Ca2Rh3IrGa4", "space_group": "P-4m2", "property": "electric field gradients and quadrupole couplings", "method": {"name": "r²SCAN", "program": "dft", "known_error": "These runs use's own PAW data, which differ from the ground state's."}, "notes": ["The gradients are for atoms at rest. Vzz is the tensor's principal value of largest size. A coupling is the size of eQVzz/h, for the isotope's tabulated quadrupole moment Q (Stone, IAEA, INDC(NDS)-0833, 2021). A site's number counts its element's sites in the structure's order.", "Spin–orbit coupling is left out, which can move the gradients at and beside Ir. In our tests it moved some heavy elements' by next to nothing, and Bi's in Bi₂Se₃ by over half."], "structure": {"cell": {"a": 4.286, "c": 9.846}, "sites": [["Ca", "2g", 0, 0.5, 0.2355], ["Rh", "1a", 0, 0, 0], ["Rh", "2g", 0, 0.5, 0.6241], ["Ir", "1b", 0.5, 0.5, 0], ["Ga", "1c", 0.5, 0.5, 0.5], ["Ga", "1d", 0, 0, 0.5], ["Ga", "2g", 0, 0.5, 0.8748]], "relaxed_in": "r²SCAN", "starting_structure": "a calculated one from the Alexandria database"}, "values": {"sites": {"Ca": {"Vzz_1e21_V_per_m2": 0.35, "asymmetry": 0.24, "isotope": "43Ca", "quadrupole_coupling_size_MHz": 0.341, "highest_NQR_line_MHz": 0.073}, "Rh1": {"Vzz_1e21_V_per_m2": 8.26, "asymmetry": 0.0}, "Rh2": {"Vzz_1e21_V_per_m2": -1.95, "asymmetry": 0.29}, "Ir": {"Vzz_1e21_V_per_m2": 26.0, "asymmetry": 0.0, "Vzz_axis": "along c", "isotope": "191Ir", "quadrupole_coupling_size_MHz": 513, "highest_NQR_line_MHz": 257}, "Ga1": {"Vzz_1e21_V_per_m2": 0.22, "asymmetry": 0.0, "isotope": "69Ga", "quadrupole_coupling_size_MHz": 0.93, "highest_NQR_line_MHz": 0.465}, "Ga2": {"Vzz_1e21_V_per_m2": -0.21, "asymmetry": 0.0, "isotope": "69Ga", "quadrupole_coupling_size_MHz": 0.856, "highest_NQR_line_MHz": 0.428}, "Ga3": {"Vzz_1e21_V_per_m2": 2.4, "asymmetry": 0.42, "isotope": "69Ga", "quadrupole_coupling_size_MHz": 9.91, "highest_NQR_line_MHz": 5.1}}}, "ground_state": {"method": "r²SCAN", "program": "dft", "energy_above_hull_meV_per_atom": 16, "magnetic_order": "none"}, "notes_on_the_results": {"notes": ["By Löwdin's projections in the DFT code, Ir's d orbitals hold 8.19 electrons, and dxy + dx²−y² − (dxz + dyz)/2 − dz² is −0.16, with z along the axis of Vzz. These counts move charge from anions to cations, so they compare only between sites with like neighbours, and to about 0.03 electron. A positive imbalance makes Vzz more positive, but uneven p orbitals, which aren't counted, often outweigh it.", "The gradient at Ir is less sure than the known error says.", "At Ca, Rh1, Rh2, Ga1, Ga2 and Ga3, a coarser mesh of k-points may change the gradient by up to a quarter, or by 0.04 × 10²¹ V/m² where it is small."]}, "run_times": {"this_property": ["r²SCAN single point with electric field gradients (10 atoms, 2,250 k-points): 2.2 min on 4 vCPUs (Intel Xeon).", "r²SCAN single point with electric field gradients on a coarser k-mesh as a check (10 atoms, 1,024 k-points): 46 s on 4 vCPUs (Intel Xeon).", "r²SCAN single point (10 atoms, 486 k-points): 28 s on 4 vCPUs (AMD EPYC).", "Together these used 14 vCPU-minutes."]}}